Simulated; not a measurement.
{"title": "Diffusion of Rh through RuTi, by Ti vacancies", "series": ["Guests in RuTi, on the Ti site", "Rh in intermetallic compounds, on a host atom's site"], "method": "Plane-wave PAW DFT in our DFT code, in a neutral periodic cell of the ideal crystal, of fixed size, at 0 K, with no zero-point energy or spin–orbit coupling. The learned potential PET-OMat-S 1.0 proposed starting structures, and gives none of the values. r²SCAN relaxed them with quicker settings: a 2×2×2 k-mesh, a smearing of 0.2 eV, coarser grids, larger cores for a host's late metals, and plane waves that fade out around 390 eV. r²SCAN's energies are single points at those structures, on a 5×5×5 mesh (interpolated from a coarser one) with that cutoff at 450 eV and a search for lower electronic and magnetic states, and are extrapolated from a smearing of 0.1 eV to none. PBEsol, RPBE and optB86b-vdW gave single points on the coarse mesh, with spin only where r²SCAN has moments and with those structures stretched to each one's own lattice, and take r²SCAN's correction for the mesh.", "search": "The potential found 14 forms and tried 49 paths between them. r²SCAN then made 15 relaxations, screened the saddles that could matter by single points, and made 10 climbing-image elastic bands, from bent starts. No saddle's vibrations were calculated. The search allows one vacancy, within 5.6 Å of the guest, and at most one host atom on a wrong site, so it leaves out clusters of vacancies. This is diffusion through the perfect lattice, while in a real film grain boundaries are often much faster.", "definitions": "The migration barrier is the highest saddle of the lowest path found on which the guest can travel without end, over the defect's lowest form. The pair has to travel as a whole, so the vacancy must also get round the guest, or leave it and come back. A binding energy is positive where the two attract. The activation energies are the highest saddle over the lone guest on its site, with and without the cost of making the vacancy, and hold at low temperature while few guests are paired. But where a vacancy costs less than the binding energy, most guests on these sites are paired in equilibrium, so the one with equilibrium vacancies counts from the pair, and equals the migration barrier. Clusters aren't allowed for. A guest that prefers another sort of site has to pay that difference too. A removed host atom goes to a reservoir at either of two limits. Each is where the host meets that pure element (hexagonal close-packed Ru; hexagonal close-packed Ti) or, if that comes first, where the other element's vacancies cost nothing. Each method has its own limits, which are named as in r²SCAN. These are outer bounds, which ignore antisites, the host's other compounds and any that the guest would form. A relaxation volume is by how much the defect would swell a free crystal, and directions are on the conventional cell's three axes.", "known_errors": "Against measurements, the main method's activation energies with equilibrium vacancies, taken at a pure element's chemical potential or midway between the two and not at these records' narrower limits, were 51% off on average (2.25 eV, and at worst 101% too high, for Mo in MoSi₂) for 10 cases in TiC, ZrC, NbC, NiAl, MoSi₂, TiSi₂, CoSi₂ and TiN, and 9 were too high. That misses our mark for the values. The other functionals erred alike. The cell's size and the search's limits explain a part. The rest, which wasn't tested, is probably that real samples are off stoichiometry, and diffuse by clusters of defects or along boundaries. So diffusion in a real film may be many decades faster. The barrier wasn't checked apart from the other terms. In tests, a final mesh 1.6 times as dense moved 9 barriers by 0.01 eV on average (0.4% of their size, and 0.03 eV at most), and 21 vacancies' formation energies by 0.03 eV on average (1.4% of their size, and 0.13 eV at most). Cells of twice the size moved 14 barriers by 0.09 eV on average (3.0% of their size, and 0.39 eV at most), and 12 vacancies' formation energies by 0.07 eV on average (2.3% of their size, and 0.29 eV at most). VASP in our DFT code's place moved 7 barriers by 0.01 eV on average (0.3% of their size, and 0.02 eV at most), and 4 vacancies' formation energies by 0.01 eV on average (0.3% of their size, and 0.02 eV at most). The search can miss a lower path or form. Of 53 routes that a test searched again, twice as hard and with other potentials, 4 ended with a saddle or a resting form over 0.1 eV lower, and 2 with one that much higher, by up to 23% of the barrier. Binding energies are less sure in proportion. The denser mesh moved 7 of them by 0.03 eV on average (9% of their size, and 0.06 eV at most), and the larger cells moved 10 by 0.04 eV (10%, and 0.14 eV at most).", "doubts": ["Some of these results are doubtful; see the notes after them."], "host": {"name": "RuTi", "structure": "CsCl type", "space_group": "Pm-3m (221)", "r²SCAN lattice constants, Å": [3.066, 3.066, 3.066], "r²SCAN bulk modulus, GPa": 229, "supercell": "108 sites, at least 13.01 Å from their images", "formation energy, eV per atom": {"r²SCAN": -0.85, "PBEsol": -0.75, "RPBE": -0.74, "optB86b-vdW": -0.76}, "r²SCAN mean Bader charges, e": {"Ru": -1.45, "Ti": 1.45}, "r²SCAN chemical potentials, in eV from the pure elements'": {"Ru-rich": {"Ru": 0.0, "Ti": -1.7}, "Ti-rich": {"Ru": -1.7, "Ti": 0.0}}}, "values": {"migration barrier, eV": {"r²SCAN": 2.59, "PBEsol": 2.61, "RPBE": 2.36, "optB86b-vdW": 2.45}, "vacancy's formation energy, eV": {"against pure Ti": {"r²SCAN": 3.86, "PBEsol": 3.66, "RPBE": 3.38, "optB86b-vdW": 3.44}, "Ru-rich": {"r²SCAN": 2.16, "PBEsol": 2.15, "RPBE": 1.9, "optB86b-vdW": 1.91}, "Ti-rich": {"r²SCAN": 3.86, "PBEsol": 3.66, "RPBE": 3.38, "optB86b-vdW": 3.44}}, "activation energy with equilibrium vacancies, eV": {"Ru-rich": {"r²SCAN": 4.7, "PBEsol": 4.77, "RPBE": 4.26, "optB86b-vdW": 4.5}, "Ti-rich": {"r²SCAN": 6.39, "PBEsol": 6.28, "RPBE": 5.74, "optB86b-vdW": 6.03}}, "binding energy of the lowest pair, eV": {"r²SCAN": 0.05, "PBEsol": -0.01, "RPBE": 0.01, "optB86b-vdW": -0.14}, "activation energy at a fixed concentration of vacancies, eV": {"r²SCAN": 2.54, "PBEsol": 2.62, "RPBE": 2.36, "optB86b-vdW": 2.59}, "r²SCAN binding energy of a pair 5.31 Å apart, partly with the quicker settings, eV": -0.08, "the path's highest hop that moves the guest": {"in which": "the guest moves 2.25 Å", "its top over the lowest pair, eV": {"r²SCAN": 1.21, "PBEsol": 1.06, "RPBE": 0.97, "optB86b-vdW": 0.94}}, "directions": "That barrier is for travel in all three dimensions.", "agreement": "r²SCAN, PBEsol, RPBE and optB86b-vdW put the migration barrier from 2.36 to 2.61 eV, a spread of 10% of r²SCAN's value."}, "rates": {"about": "Each is log₁₀ of a rate in s⁻¹, as ν exp(−E/kT) with that functional's energy. ν is 5.5 THz, the frequency in a sine-shaped well of the limiting hop's r²SCAN height, length and mass. That leaves out the entropy and the number of equivalent hops, which can add two or more decades, and an error of 0.1 eV is 0.75 decades at 400 °C.", "one pair's passages over the highest saddle": {"100 °C": {"r²SCAN": -22.2, "PBEsol": -22.5, "RPBE": -19.2, "optB86b-vdW": -20.3}, "400 °C": {"r²SCAN": -6.7, "PBEsol": -6.8, "RPBE": -5.0, "optB86b-vdW": -5.6}, "800 °C": {"r²SCAN": 0.6, "PBEsol": 0.5, "RPBE": 1.6, "optB86b-vdW": 1.2}}}, "the lowest form, in r²SCAN": {"form": "The guest is on a site of Ru, 0.03 Å from its centre. Empty or shared site: Ti (2.6 Å from the guest). An atom of Ru (2.7 Å from the guest) stands on a site of Ti.", "guest's nearest atoms' distances, Å": {"Ti": [2.61, 2.62, 2.64, 2.64, 2.65, 2.65], "Ru": [2.7, 3.04, 3.04, 3.05, 3.05, 3.05, 3.11]}, "guest's Bader charge, e": -1.22, "guest's Bader volume, Å³": 19.8, "guest's moment, μB": 0.0, "relaxation volume, Å³": -7.7, "atoms around the guest (x y z from it, Å)": "Ti -1.45 1.52 -1.56; Ti 1.55 1.52 1.45; Ti -1.45 -1.56 -1.55; Ti 1.55 -1.56 1.45; Ti -1.53 1.53 1.53; Ti -1.52 -1.56 1.52; Ru 1.56 -1.56 -1.56; Ru -3.04 -0.02 -0.01; Ru 0.01 -0.02 3.04; Ru 0.00 3.05 0.00; Ru 3.05 -0.02 -0.02; Ru 0.02 -0.02 -3.05; Ru -0.01 -3.11 0.01"}, "the highest saddle, in r²SCAN": {"on a hop in which": "an atom of Ti moves 2.88 Å", "that atom's nearest atoms' distances, Å": {"Ru": [2.34, 2.34, 2.4, 2.4]}, "guest's nearest atoms' distances, Å": {"Ru": [2.68, 2.68, 2.68, 2.68, 2.71, 2.71, 2.77, 2.77], "Ti": [2.87, 3.01, 3.04, 3.05, 3.06, 3.27]}, "guest's Bader charge, e": -0.53, "guest's Bader volume, Å³": 16.4, "guest's moment, μB": 0.0, "relaxation volume, Å³": -2.0, "atoms around the guest (x y z from it, Å)": "Ru 1.56 -1.50 -1.57; Ru -1.56 -1.50 -1.57; Ru -1.77 -1.39 1.45; Ru 1.77 -1.39 1.45; Ru -1.57 1.63 1.48; Ru 1.57 1.63 1.48; Ru -1.56 1.62 -1.61; Ru 1.56 1.62 -1.61; Ti 0.00 -0.03 2.87; Ti 0.00 0.04 -3.01; Ti 0.00 3.04 -0.07; Ti -3.05 0.09 -0.10; Ti 3.05 0.09 -0.10; Ti 0.00 -2.92 1.46"}, "path": {"about": "Energies here are r²SCAN's with the quicker settings, over form A, which is the lowest with the final ones. These hops can be repeated without end, and each round advances the guest by 4.34 Å along [1 0 1] on average.", "forms": {"A": {"energy, eV": 0.0, "form": "The guest is on a site of Ru, 0.03 Å from its centre. Empty or shared site: Ti (2.6 Å from the guest). An atom of Ru (2.7 Å from the guest) stands on a site of Ti."}, "B": {"energy, eV": 0.06, "form": "The guest is on a site of Ru, 0.06 Å from its centre. Empty or shared site: Ti (2.7 Å from the guest). An atom of Ru (2.7 Å from the guest) stands on a site of Ti."}, "C": {"energy, eV": 0.39, "form": "The guest is on a site of Ti, 0.4 Å from its centre. Empty or shared site: Ru (2.3 Å from the guest). An atom of Ru (3.7 Å from the guest) stands on a site of Ti."}, "D": {"energy, eV": 0.19, "form": "The guest is on a site of Ti, 0.04 Å from its centre. Empty site: Ti (4.3 Å from the guest)."}, "E": {"energy, eV": 0.1, "form": "The guest is on a site of Ti, 0.01 Å from its centre. Empty site: Ti (3.1 Å from the guest)."}}, "hops": [{"from": "A", "to": "B", "in which": "an atom of Ti moves 2.91 Å", "top, eV": 2.48}, {"from": "B", "to": "C", "in which": "the guest moves 2.25 Å", "top, eV": 1.3}, {"from": "C", "to": "D", "in which": "an atom of Ru moves 2.37 Å", "top, eV": 1.51}, {"from": "D", "to": "E", "in which": "an atom of Ti moves 2.88 Å", "top, eV": 2.63}, {"from": "E", "to": "D", "in which": "an atom of Ti moves 2.88 Å", "top, eV": 2.63}, {"from": "D", "to": "C", "in which": "an atom of Ru moves 2.37 Å", "top, eV": 1.51}, {"from": "C", "to": "B", "in which": "the guest moves 2.25 Å", "top, eV": 1.3}, {"from": "B", "to": "A", "in which": "an atom of Ti moves 2.91 Å", "top, eV": 2.48}]}, "notes_on_the_results": {"doubts": ["A host atom's hop limits the path, and atoms can take wrong sites well under its top. Cycles with two host atoms on wrong sites weren't tried, so the barrier is an upper bound.", "The host's atoms are arranged otherwise in the lowest pair than round the lone vacancy. The other methods take r²SCAN's choice for each, which may itself make their binding energies differ."]}, "run_times": ["r²SCAN relaxation of the perfect supercell, in our DFT code (108 atoms): 68 s on 16 vCPUs (AMD EPYC).", "r²SCAN single points at the full cutoff, on the fine mesh with a search for lower electronic states, and on the coarse mesh, in our DFT code, 2 runs (107 to 108 atoms): 961 to 984 s each on 16 vCPUs (AMD EPYC).", "single points in PBEsol, RPBE, optB86b-vdW, in our DFT code, 2 runs (107 to 108 atoms): 192 to 217 s each on 8 vCPUs (AMD EPYC).", "relaxations of a reference crystal or molecule in each functional, in our DFT code, 8 runs (1 to 2 atoms): 6 to 13 s each on 8 vCPUs (AMD EPYC).", "a search for forms and paths with the learned potential PET-OMat-S 1.0, which only proposes structures (107 atoms): 372 s on 8 vCPUs (Intel Xeon).", "a stretch of the search for the lowest path, which is many r²SCAN relaxations and elastic bands, in our DFT code (107 atoms): 864 s on one H100.", "r²SCAN single points at the full cutoff, on the fine mesh with a search for lower electronic states, and on the coarse mesh, in our DFT code, 7 runs (107 to 108 atoms): 34 to 50 s each on one H100.", "single points in PBEsol, RPBE, optB86b-vdW, in our DFT code, 2 runs (107 to 108 atoms): 28 to 73 s each on one H100.", "a search for single sites' forms with the learned potential PET-OMat-S 1.0, which only proposes structures, 2 runs (107 to 108 atoms): 35 to 243 s each on 4 vCPUs (AMD EPYC).", "r²SCAN relaxations of one site, in our DFT code, 2 runs (107 to 108 atoms): 157 to 572 s each on 8 vCPUs (AMD EPYC, AMD EPYC 9755)."]}